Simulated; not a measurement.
{"material": "amorphous Si₅₆Sr₂₃Al₁₅B₆ oxide", "family": "silicate glasses and oxynitrides", "design": {"base": "Si", "second": "B", "second_percent": 6, "third": "Sr", "third_percent": 23, "fourth": "Al", "fourth_percent": 15, "nitrogen": 0}, "nominal_atomic_percent": {"Al": 5.63, "B": 2.25, "O": 62.48, "Si": 21.01, "Sr": 8.63}, "method": "One cell of this glass, which learned potentials quenched from the melt and DFT then relaxed. One cell's values scatter about the glass's. Springs kept the hot anions from pairing. So fast a quench leaves more disorder than a real glass has, and the composition may really crystallise or unmix. VASP then calculated the cells in r²SCAN+rVV10 at one k-point, without spin. A cell counts as relaxed if no force is over 0.15 eV/Å. A learned potential proposes how the ions follow a strain or a field, and directions in which it slides are pinned. That can leave one cell's modulus a fifth too high. The moduli are Voigt's averages, an upper bound. Neighbours are counted within 1.32 times the cation's usual distance to its three nearest anions, and their means are over the cations. The mean bond length averages each kind of bond's median. The formation energy is from the elements' crystals and molecules, whose runs had their own cutoff and k-meshes, with no correction. The electrons' responses are plain r²SCAN's. The spectrum is of independent electrons on a finer mesh, with the empty bands raised by HSE06's shift. Tauc's line is fitted where α is 30,000 to 200,000 per cm, and no gap is given where it ends well below the cells' lowest transitions. The index is at 633 nm, from ε∞ in a finite field, with that spectrum's dispersion.", "check_against_measurements": {"summary": "Against measurements on dense films and bulk glasses of oxides and oxynitrides, this method's mean error, and its root-mean-square error in a change, were: density 1% low and 5% (45 cases); Young's modulus 18% low and 21% (29 cases); index 1% high and 3% (34 cases); dielectric constant κ 3% low and 37% (76 cases); Tauc gap 13% low and 23% (31 cases, and 1 with no value). Over amorphous materials of all sorts, they were 1% high and 2% for 50 bond lengths, and 1% high and 13% for 53 coordination numbers. No formation energy or thermal conductivity was compared.", "properties": {"density": {"bar": "met", "least_change_taken_as_resolved": "12%"}, "Young's modulus": {"bar": "missed, with an error in a change of 21% (23% among films), against a bar of 11% and 64% for predicting no change", "least_change_taken_as_resolved": "26%"}, "refractive index": {"bar": "missed, with an error in a change of 4.1% among films, against a bar of 3.5% and 19% for predicting no change", "least_change_taken_as_resolved": "7%"}, "dielectric constant κ": {"bar": "missed, with an error in a change of 37% (45% among films), against a bar of 15% and 90% for predicting no change", "least_change_taken_as_resolved": "57%"}, "Tauc gap": {"bar": "missed, with an error in a change of 23%, against a bar of 9% and 39% for predicting no change", "least_change_taken_as_resolved": "26%"}, "mean bond length": {"bar": "missed, with an error in a change of 2.7% among films, against a bar of 2% and 22% for predicting no change", "least_change_taken_as_resolved": "4%"}, "mean coordination number": {"bar": "missed, with an error in a change of 13% (15% among films), against a bar of 10% and 69% for predicting no change", "least_change_taken_as_resolved": "17%"}}}, "atoms_in_the_cell": {"Al": 6, "B": 2, "O": 62, "Si": 21, "Sr": 8}, "density_g_per_cm3": 2.935, "youngs_modulus_gpa": 66.89, "mean_coordination": 4.568, "mean_bond_length_angstrom": 1.957, "formation_energy_ev_per_atom": -3.108, "bulk_modulus_gpa": 48.035, "shear_modulus_gpa": 26.378, "failures": [], "structure_from_the_learned_potential": {"cubic_cell_side_angstrom": 11.186, "positions_angstrom": {"Al": [[1.395, 9.726, 1.074], [5.065, 8.224, 9.091], [8.372, 1.105, 10.123], [7.725, 0.416, 2.494], [6.709, 6.904, 0.031], [2.157, 0.056, 8.135]], "B": [[3.748, 7.319, 4.897], [0.744, 6.03, 0.07]], "O": [[10.737, 3.264, 8.921], [7.191, 7.686, 5.487], [0.17, 10.668, 0.268], [6.95, 10.507, 3.655], [8.448, 4.134, 8.207], [7.844, 10.036, 6.633], [6.0, 4.278, 9.19], [6.852, 1.864, 10.079], [8.894, 1.451, 8.45], [1.054, 8.294, 2.06], [4.737, 6.54, 5.489], [2.759, 7.789, 5.797], [4.307, 10.602, 3.488], [2.135, 3.056, 8.876], [9.76, 7.349, 2.789], [8.213, 10.564, 10.013], [0.206, 1.773, 4.549], [9.711, 7.467, 8.421], [1.974, 9.745, 7.282], [0.921, 4.201, 5.659], [3.986, 1.814, 2.396], [4.548, 2.143, 9.062], [5.55, 0.994, 5.229], [3.123, 1.177, 7.177], [3.521, 7.77, 8.339], [6.732, 5.469, 4.141], [5.187, 6.947, 10.284], [10.569, 8.753, 6.271], [2.196, 10.87, 2.185], [6.616, 5.455, 6.813], [7.861, 4.374, 1.926], [6.253, 8.279, 7.857], [9.036, 1.228, 3.352], [3.615, 7.622, 3.628], [0.823, 2.039, 10.869], [5.431, 9.624, 5.694], [10.393, 6.147, 6.136], [5.042, 3.174, 0.272], [10.259, 4.258, 4.208], [1.066, 7.248, 7.698], [9.561, 8.544, 10.809], [8.173, 6.328, 10.412], [8.514, 10.428, 1.437], [6.057, 6.246, 1.573], [3.806, 3.845, 7.119], [0.353, 5.826, 1.431], [0.043, 1.512, 2.047], [0.76, 6.424, 3.929], [2.023, 5.948, 10.93], [10.878, 6.244, 10.386], [5.392, 3.904, 2.705], [4.391, 11.092, 0.738], [2.787, 9.154, 0.115], [10.921, 10.514, 3.72], [6.57, 1.574, 1.884], [9.921, 2.75, 6.445], [2.732, 0.053, 9.756], [9.545, 1.584, 0.111], [0.602, 0.887, 8.408], [4.905, 9.854, 9.654], [6.536, 2.843, 6.974], [7.006, 8.601, 0.286]], "Si": [[0.081, 7.053, 2.514], [10.712, 7.413, 7.117], [3.407, 2.565, 7.947], [3.715, 0.212, 2.182], [10.92, 3.114, 5.256], [5.652, 2.882, 9.993], [11.028, 1.026, 0.508], [10.603, 0.846, 3.427], [6.881, 4.167, 7.764], [0.03, 5.427, 4.954], [6.712, 8.923, 6.487], [3.723, 10.338, 10.624], [5.322, 2.556, 1.766], [6.339, 6.297, 5.465], [5.602, 10.779, 4.506], [0.775, 2.268, 9.27], [6.608, 5.06, 2.537], [8.297, 9.523, 0.114], [2.359, 8.176, 7.327], [9.462, 2.905, 7.987], [9.53, 7.093, 10.039]], "Sr": [[4.977, 3.237, 5.128], [9.956, 3.802, 1.653], [9.816, 10.269, 8.051], [9.015, 9.069, 4.215], [1.857, 9.551, 4.327], [3.411, 5.446, 9.031], [6.16, 0.587, 7.625], [3.647, 7.087, 1.283]]}}, "structure_relaxed_by_dft": {"cubic_cell_side_angstrom": 11.174, "positions_angstrom": {"Al": [[1.383, 9.687, 1.045], [5.059, 8.199, 9.085], [8.373, 1.111, 10.13], [7.687, 0.421, 2.486], [6.694, 6.886, 0.024], [2.17, 0.058, 8.128]], "B": [[3.752, 7.32, 4.88], [0.722, 6.018, 0.065]], "O": [[10.764, 3.296, 8.901], [7.222, 7.661, 5.494], [0.178, 10.656, 0.243], [6.936, 10.495, 3.654], [8.469, 4.182, 8.234], [7.845, 10.02, 6.633], [6.012, 4.293, 9.211], [6.86, 1.879, 10.128], [8.905, 1.481, 8.474], [1.03, 8.26, 2.024], [4.76, 6.548, 5.45], [2.761, 7.763, 5.792], [4.294, 10.614, 3.507], [2.165, 3.061, 8.844], [9.715, 7.359, 2.799], [8.201, 10.561, 9.966], [0.178, 1.764, 4.557], [9.684, 7.487, 8.402], [1.988, 9.726, 7.292], [0.898, 4.205, 5.652], [3.919, 1.814, 2.362], [4.57, 2.149, 9.058], [5.56, 0.967, 5.287], [3.154, 1.161, 7.177], [3.522, 7.736, 8.329], [6.751, 5.441, 4.132], [5.168, 6.917, 10.275], [10.575, 8.76, 6.25], [2.19, 10.812, 2.168], [6.608, 5.415, 6.789], [7.804, 4.32, 1.891], [6.264, 8.246, 7.865], [9.02, 1.231, 3.317], [3.6, 7.646, 3.613], [0.854, 2.046, 10.847], [5.435, 9.575, 5.687], [10.352, 6.148, 6.128], [5.01, 3.19, 0.28], [10.216, 4.256, 4.196], [1.054, 7.232, 7.683], [9.541, 8.542, 10.802], [8.162, 6.317, 10.397], [8.459, 10.445, 1.397], [6.057, 6.258, 1.582], [3.856, 3.84, 7.095], [0.281, 5.81, 1.414], [0.073, 1.502, 2.044], [0.734, 6.419, 3.912], [2.012, 5.919, 10.948], [10.876, 6.269, 10.344], [5.338, 3.922, 2.715], [4.397, 11.042, 0.745], [2.778, 9.125, 0.083], [10.901, 10.496, 3.699], [6.509, 1.581, 1.933], [9.881, 2.771, 6.444], [2.73, 0.073, 9.757], [9.562, 1.59, 0.111], [0.62, 0.903, 8.38], [4.89, 9.841, 9.617], [6.592, 2.809, 7.049], [6.978, 8.591, 0.234]], "Si": [[0.043, 7.041, 2.5], [10.69, 7.415, 7.102], [3.442, 2.56, 7.924], [3.701, 0.199, 2.18], [10.884, 3.115, 5.251], [5.657, 2.891, 10.004], [11.05, 1.031, 0.498], [10.588, 0.845, 3.411], [6.9, 4.172, 7.795], [0.002, 5.426, 4.944], [6.72, 8.893, 6.493], [3.717, 10.321, 10.606], [5.265, 2.57, 1.778], [6.355, 6.283, 5.451], [5.594, 10.757, 4.524], [0.802, 2.282, 9.246], [6.582, 5.047, 2.528], [8.267, 9.522, 0.081], [2.359, 8.151, 7.319], [9.464, 2.935, 7.998], [9.512, 7.097, 10.016]], "Sr": [[5.126, 3.237, 5.161], [9.917, 3.77, 1.645], [9.831, 10.304, 8.011], [8.995, 9.081, 4.223], [1.836, 9.513, 4.315], [3.39, 5.421, 9.038], [6.167, 0.55, 7.673], [3.638, 7.077, 1.291]]}}, "run_times": ["melt and quench on the learned potential PET-MAD-S 1.6 (with VASP's single points, to correct its pressure), 6 runs (99 to 101 atoms): 3,829 to 7,726 s each on 4 vCPUs (AMD EPYC, Intel Xeon).", "r²SCAN+rVV10 relaxation in VASP, 6 runs (99 to 101 atoms): 404 to 1,792 s each on 16 vCPUs (AMD EPYC, Intel Xeon).", "r²SCAN response to a field in VASP, 4 runs (99 to 101 atoms): 1,536 to 2,128 s each on 16 vCPUs (AMD EPYC, Intel Xeon).", "r²SCAN+rVV10 force constants in VASP, 4 runs (99 to 101 atoms): 672 to 988 s each on 16 vCPUs (AMD EPYC, Intel Xeon).", "r²SCAN+rVV10 elastic constants in VASP, 6 runs (99 to 101 atoms): 891 to 1,692 s each on 16 vCPUs (AMD EPYC).", "HSE06 levels in VASP, 4 runs (99 to 101 atoms): 150 to 248 s each on 16 vCPUs (AMD EPYC, Intel Xeon).", "r²SCAN optical spectrum in VASP, 4 runs (99 to 101 atoms): 408 to 1,008 s each on 16 vCPUs (AMD EPYC, Intel Xeon).", "r²SCAN response to a field in VASP (again, by damped steps, as the Born charges had missed their sum rule) (99 atoms): 2,276 s on 16 vCPUs (AMD EPYC)."]}